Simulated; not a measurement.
{"subject": "Diffusion of one Al adatom at an A step (with a square microfacet) of Cu(111)", "series": ["Adatoms at an A step (with a square microfacet) of Cu(111), in which the adatom changes", "Al adatoms at an A step (with a square microfacet) of metals' close-packed faces, in which the substrate's metal changes"], "substrate": "The cell has Cu₈₀ and one adatom, in 10.07 × 10.38 Å at 90°, and is 23.7 Å high. It was cut from the fcc crystal (a = 3.561 Å in r²SCAN+rVV10), with close-packed rows along x, and its lowest 40 atoms are held. The slab is the vicinal (3 2 2) face, whose straight steps have no kinks and lie only four or five rows apart. The clean slab was relaxed in each semilocal method, also from one random shake, which found nothing lower by over 0.02 eV. No other reconstruction was tried, whatever the real face does.", "method": {"r²SCAN+rVV10": "Plane-wave PAW in the DFT code, with a cutoff of 450 eV (the middle of a smooth one), 3 × 3 k-points centred on Γ, Gaussian smearing of 0.15 eV extrapolated to zero, and a dipole correction. Sites and saddles were run without spin, unless a test of each found a lower magnetic state. Each site and saddle is converged to 0.03 eV/Å on DFT's own forces, and each saddle's DFT curvature along its path is negative or nearly zero, unless a doubt says otherwise. Forces had an SCF tolerance of 1e-6 eV an atom, which is looser than the default. Each energy had the default, and the program's search for lower electronic states.", "PBEsol": "Converged in the same way at its own lattice constant (+0.1%), with a cutoff of 420 eV. Its points began at r²SCAN+rVV10's, and it had no search of its own for other sites or paths.", "RPBE": "Converged in the same way at its own lattice constant (+3.2%), with a cutoff of 420 eV. Its points began at r²SCAN+rVV10's, and it had no search of its own for other sites or paths.", "search": "The learned potential PET-MAD-S v1.6.0, corrected to this case's 28 r²SCAN+rVV10 points, proposed the structures. From 18 unlike places it found 6 sites and traced 3 paths between sites, and 1 exchange with one surface atom, of which DFT followed the lowest if it came within about 0.6 eV of the hops. Every energy here is DFT's, but which sites a saddle joins, and the stability of each point in other directions, rest on that corrected potential.", "left_out": "The energies have no zero-point or thermal part, and no spin–orbit coupling. The cell is neutral, and the surface has no defects but those named."}, "known_errors": ["Against 5 measured barriers along steps, r²SCAN+rVV10's median error is 35% (0.27 eV), and against 10 measured Ehrlich–Schwoebel barriers it is 0.15 eV (120% of their mean size), with 0.68 eV the worst. PBEsol's are 39% and 136%, and RPBE's 30% and 98%. Always guessing the median measured value would err by 18% and 0.05 eV (44%), so both miss our marks. It was noticed afterwards that one measured descent probably counts from a trap at the step's brink. Counted so, r²SCAN+rVV10's median error falls to 0.10 eV (85%), which still misses. Real steps have kinks, at which descent can be easier. On flat faces, mostly of metals, r²SCAN+rVV10's barriers have a median error of 26% against 87 measurements, which misses our mark of 20%.", "Against 26 measured adsorption energies of metal atoms, nearly all on metals, r²SCAN+rVV10's median error is 26% (0.53 eV; always guessing the measured median gives 15%), and it binds too strongly in 21. That misses our mark of 10%.", "A harder search from other starts, begun on another potential, was made for 7 random cases of this sort (1 slower one had not ended, and may do worse). It changed none of 27 barriers by over 0.03 eV, and 1 more had a value in only one of the searches. Rearranged structures are only met by chance, and it met one over 0.1 eV below the usual search's lowest in none of those cases.", "In 4 random cases at steps, one more layer with a finer k-mesh and more vacuum changed barriers by a mean of 0.02 eV (4% of their mean size) and at most 0.05 eV, and adsorption energies by a mean of 0.01 eV (1% or less of their mean size) and at most 0.01 eV. It changed one case's Ehrlich–Schwoebel barriers by more, from +0.09 to -0.06 eV by a hop, and from -0.07 to -0.16 by exchange. Wider terraces weren't tried. "], "meanings": "An adsorption energy is from the clean slab and the free atom, and is negative where the atom binds. The terrace's hop runs along the step, between the first and second rows behind the edge's own. A barrier for descending counts from the lowest site at the brink, or from the terrace's if the brink has none. An Ehrlich–Schwoebel barrier is the descent's saddle less that of the terrace's hop. In an exchange the adatom takes the place of an atom of the edge, and pushes it out to the step's foot. Exchange on the terrace and along the foot isn't covered, though on some (100) faces it is the terrace's easier move.", "energies_eV": {"barrier for hopping on the terrace": {"r²SCAN+rVV10": 0.043, "PBEsol": 0.042, "RPBE": 0.037}, "barrier for hopping along the step's foot": {"r²SCAN+rVV10": 0.342, "PBEsol": 0.333, "RPBE": 0.314}, "barrier for descending by a hop": {"r²SCAN+rVV10": 0.471, "PBEsol": 0.468, "RPBE": 0.401}, "Ehrlich–Schwoebel barrier, by a hop": {"r²SCAN+rVV10": 0.418, "PBEsol": 0.413, "RPBE": 0.347}, "barrier for descending by exchange": {"r²SCAN+rVV10": 0.15, "PBEsol": 0.157, "RPBE": 0.093}, "Ehrlich–Schwoebel barrier, by exchange": {"r²SCAN+rVV10": 0.097, "PBEsol": 0.102, "RPBE": 0.039}, "energy at the step's foot, from the terrace": {"r²SCAN+rVV10": -0.845, "PBEsol": -0.843, "RPBE": -0.719}, "adsorption energy at the step's foot": {"r²SCAN+rVV10": -4.246, "PBEsol": -4.302, "RPBE": -3.426}}, "agreement_between_methods": ["The barrier for hopping along the step's foot spans 0.028 eV among these 3 methods, or 8% of their mean size.", "The adsorption energy at the step's foot spans 0.876 eV among these 3 methods, or 22% of their mean size.", "Of descent by a hop and descent by exchange, descent by exchange is lower in r²SCAN+rVV10, PBEsol and RPBE.", "They agree on the sign of each energy that more than one of them gives."], "rates_per_second": {"about": "At 25, 100, 250 and 400 °C, for crossing one copy of that saddle from the site that its barrier counts from, by transition-state theory with no tunnelling or recrossing. Every method takes r²SCAN+rVV10's prefactors, which treat the adatom alone, on a held slab, as a quantum harmonic oscillator. The prefactors haven't been checked against measurements, and an error of 0.1 eV in a barrier changes a rate 49-fold at 25 °C and 5.6-fold at 400 °C.", "hopping on the terrace": {"prefactor": "2.7e12, 2.7e12, 2.7e12, 2.7e12 (from vibrations of 3.6, 3.9 and 7.9 THz at the site, and 5.1 and 8.0 THz across the saddle)", "note": "The barrier is under 3 kT from 25 °C in r²SCAN+rVV10, PBEsol and RPBE. The motion is then no longer by separate hops, and the rate is only a scale.", "r²SCAN+rVV10": "5.1e11, 7.2e11, 1.1e12, 1.3e12", "PBEsol": "5.3e11, 7.4e11, 1.1e12, 1.3e12", "RPBE": "6.5e11, 8.7e11, 1.2e12, 1.4e12", "fastest_over_slowest": "1.3, 1.2, 1.1, 1.1"}, "hopping along the step's foot": {"prefactor": "5.6e12, 5.6e12, 5.5e12, 5.5e12 (from vibrations of 4.9, 6.7 and 7.3 THz at the site, and 5.8 and 7.7 THz across the saddle)", "r²SCAN+rVV10": "9.3e6, 1.3e8, 2.8e9, 1.5e10", "PBEsol": "1.3e7, 1.8e8, 3.4e9, 1.8e10", "RPBE": "2.8e7, 3.2e8, 5.2e9, 2.5e10", "fastest_over_slowest": "3, 2.4, 1.9, 1.6"}, "descending by a hop": {"prefactor": "3.8e12, 3.8e12, 3.7e12, 3.7e12 (from vibrations of 3.9, 3.9 and 8.0 THz at the site, and 4.3 and 7.5 THz across the saddle)", "r²SCAN+rVV10": "4.1e4, 1.6e6, 1.1e8, 1.1e9", "PBEsol": "4.6e4, 1.8e6, 1.2e8, 1.2e9", "RPBE": "6.3e5, 1.4e7, 5.1e8, 3.7e9", "fastest_over_slowest": "15, 8.8, 4.7, 3.3"}, "descending by exchange": {"prefactor": "2.7e12, 2.7e12, 2.7e12, 2.7e12 (assumed to be that for hopping on the terrace, so these rates may be tenfold off or more)", "note": "The barrier is under 3 kT from 100 °C in RPBE, and from 400 °C in r²SCAN+rVV10 and PBEsol. The motion is then no longer by separate hops, and the rate is only a scale.", "r²SCAN+rVV10": "8.0e9, 2.6e10, 9.8e10, 2.1e11", "PBEsol": "6.1e9, 2.1e10, 8.4e10, 1.8e11", "RPBE": "7.3e10, 1.5e11, 3.5e11, 5.5e11", "fastest_over_slowest": "12, 7.3, 4.1, 3"}}, "sites_and_saddles_in_r²SCAN+rVV10": {"terrace site": {"nearest_neighbours_A": "1 Cu at 2.38, 1 Cu at 2.39, 1 Cu at 2.40", "distance_beyond_the_edge's_row_A": -3.58, "height_over_the_edge's_row_A": 1.92, "most_displaced_atom_of_the_slab": "Cu, by 0.06 Å", "adatom's_Bader_charge_e": 0.91, "adatom's_Hirshfeld_moment_muB": 0.0, "change_in_the_work_function_eV": -0.29, "atoms_around_the_adatom_A": "Al 0.00 0.00 0.00; Cu -1.30 0.31 -1.98; Cu 1.30 0.31 -1.97; Cu 0.00 -1.86 -1.51; Cu 0.00 2.40 -2.31; Cu -2.51 -1.80 -1.48; Cu 2.51 -1.80 -1.48; Cu 0.00 0.60 -4.09; Cu -1.25 -1.54 -3.66; Cu 1.26 -1.54 -3.66"}, "saddle on the terrace": {"energy_over_the_terrace_site_eV": 0.043, "nearest_neighbours_A": "2 Cu at 2.33, 1 Cu at 2.63", "distance_beyond_the_edge's_row_A": -3.1, "height_over_the_edge's_row_A": 1.9, "most_displaced_atom_of_the_slab": "Cu, by 0.15 Å", "adatom's_Bader_charge_e": 0.89, "adatom's_Hirshfeld_moment_muB": 0.0, "change_in_the_work_function_eV": -0.29, "adatom's_rough_share_of_the_motion_along_the_path": 0.94, "atoms_around_the_adatom_A": "Al 0.00 0.00 0.00; Cu 0.82 -1.44 -1.64; Cu -0.55 0.83 -2.11; Cu -1.72 -1.30 -1.50; Cu 1.96 0.75 -1.94; Cu -0.49 -3.45 -1.24; Cu -3.03 0.78 -2.02; Cu 0.75 2.90 -2.42; Cu 3.29 -1.35 -1.58; Cu -0.50 -1.07 -3.74"}, "site at the brink": {"energy_over_the_terrace_site_eV": -0.01, "nearest_neighbours_A": "2 Cu at 2.38, 1 Cu at 2.39", "distance_beyond_the_edge's_row_A": -1.32, "height_over_the_edge's_row_A": 1.89, "most_displaced_atom_of_the_slab": "Cu, by 0.11 Å", "adatom's_Bader_charge_e": 0.9, "adatom's_Hirshfeld_moment_muB": 0.0, "change_in_the_work_function_eV": -0.26, "atoms_around_the_adatom_A": "Al 0.00 0.00 0.00; Cu -1.29 0.43 -1.95; Cu 1.30 0.43 -1.95; Cu 0.00 -1.77 -1.61; Cu -2.50 -1.66 -1.55; Cu 2.51 -1.66 -1.55; Cu 0.00 2.52 -2.33; Cu 0.00 0.68 -4.08; Cu 1.26 -1.47 -3.66; Cu -1.26 -1.47 -3.66"}, "saddle of the descent by a hop": {"energy_over_the_terrace_site_eV": 0.462, "nearest_neighbours_A": "2 Cu at 2.35", "distance_beyond_the_edge's_row_A": 0.92, "height_over_the_edge's_row_A": 1.73, "most_displaced_atom_of_the_slab": "Cu, by 0.03 Å", "adatom's_Bader_charge_e": 0.81, "adatom's_Hirshfeld_moment_muB": 0.0, "change_in_the_work_function_eV": -0.27, "adatom's_rough_share_of_the_motion_along_the_path": 0.97, "atoms_around_the_adatom_A": "Al 0.00 0.00 0.00; Cu -1.28 0.55 -1.89; Cu 1.28 0.55 -1.89; Cu 0.00 2.66 -2.19; Cu -1.26 -1.39 -3.44; Cu 1.26 -1.39 -3.44; Cu 0.00 0.75 -3.97"}, "saddle of the descent by exchange": {"energy_over_the_terrace_site_eV": 0.14, "nearest_neighbours_A": "1 Cu at 2.29, 1 Cu at 2.36, 1 Cu at 2.40, 1 Cu at 2.72", "distance_beyond_the_edge's_row_A": -0.79, "height_over_the_edge's_row_A": 1.47, "most_displaced_atom_of_the_slab": "Cu, by 0.88 Å", "adatom's_Bader_charge_e": 1.05, "adatom's_Hirshfeld_moment_muB": 0.0, "change_in_the_work_function_eV": -0.2, "adatom's_rough_share_of_the_motion_along_the_path": 0.24, "atoms_around_the_adatom_A": "Al 0.00 0.00 0.00; Cu -0.22 -1.92 -1.22; Cu 1.21 1.16 -1.67; Cu -1.35 1.12 -1.64; Cu 2.25 -1.00 -1.17; Cu -2.51 -0.98 -1.17; Cu 1.14 -0.88 -3.32; Cu -1.31 -0.87 -3.32; Cu -0.08 3.18 -2.06; Cu -0.08 1.28 -3.78; Cu 3.69 1.03 -1.62"}, "site at the step's foot": {"energy_over_the_terrace_site_eV": -0.845, "nearest_neighbours_A": "2 Cu at 2.45, 1 Cu at 2.47, 2 Cu at 2.49", "distance_beyond_the_edge's_row_A": 2.21, "height_over_the_edge's_row_A": -0.0, "most_displaced_atom_of_the_slab": "Cu, by 0.08 Å", "adatom's_Bader_charge_e": 1.08, "adatom's_Hirshfeld_moment_muB": 0.0, "change_in_the_work_function_eV": -0.02, "atoms_around_the_adatom_A": "Al 0.00 0.00 0.00; Cu 1.31 0.21 -2.05; Cu -1.31 0.21 -2.05; Cu 0.00 -1.90 -1.57; Cu 1.26 2.11 -0.38; Cu -1.26 2.11 -0.38; Cu 0.00 2.37 -2.51; Cu 2.51 -1.91 -1.60; Cu -2.52 -1.91 -1.60"}, "saddle along the step's foot": {"energy_over_the_terrace_site_eV": -0.503, "nearest_neighbours_A": "1 Cu at 2.34, 1 Cu at 2.46, 2 Cu at 2.56", "distance_beyond_the_edge's_row_A": 2.57, "height_over_the_edge's_row_A": -0.0, "most_displaced_atom_of_the_slab": "Cu, by 0.19 Å", "adatom's_Bader_charge_e": 0.94, "adatom's_Hirshfeld_moment_muB": 0.0, "change_in_the_work_function_eV": -0.03, "adatom's_rough_share_of_the_motion_along_the_path": 0.94, "atoms_around_the_adatom_A": "Al 0.00 0.00 0.00; Cu 0.00 0.61 -2.26; Cu 0.00 2.42 -0.47; Cu 1.24 -1.55 -1.62; Cu -1.24 -1.55 -1.62; Cu -2.51 0.57 -2.06; Cu 2.51 0.57 -2.06; Cu 2.50 2.47 -0.48; Cu -2.50 2.47 -0.48; Cu 0.00 -3.68 -1.26; Cu -1.26 2.73 -2.58; Cu 1.26 2.73 -2.58; Cu 0.00 -1.24 -3.86"}}, "clean_surface": {"work_function_eV": {"r²SCAN+rVV10": 4.75, "PBEsol": 4.77, "RPBE": 4.43}}, "free_atom": {"moment_muB": {"r²SCAN+rVV10": 1.0, "PBEsol": 1.0, "RPBE": 1.0}}, "run_times": ["r²SCAN+rVV10 relaxation of a bulk metal in the DFT code (1 atoms): 8 s on 8 vCPUs (AMD EPYC).", "r²SCAN+rVV10 relaxation of a clean slab (80 atoms): 405 s on 16 vCPUs (AMD EPYC).", "search for sites and paths on the learned potential PET-MAD-S v1.6.0 (81 atoms): 319 s on 8 vCPUs (AMD EPYC).", "r²SCAN+rVV10 single points that steer the search in the DFT code, 4 runs (81 atoms): 40 to 337 s each on 16 vCPUs (AMD EPYC, AMD EPYC 9755, Intel Xeon).", "search for sites and paths on the learned potential PET-MAD-S v1.6.0, corrected to the DFT points so far, 3 runs (81 atoms): 181 to 563 s each on 8 vCPUs (AMD EPYC, Intel Xeon).", "r²SCAN+rVV10 points that settle a minimum, and its search for lower states, in the DFT code, 4 runs (81 atoms): 658 to 797 s each on 16 vCPUs (AMD EPYC, AMD EPYC 9755, Intel Xeon 6975P-C).", "r²SCAN+rVV10 points that settle a saddle, and its search for lower states, in the DFT code, 4 runs (81 atoms): 618 to 1,073 s each on 16 vCPUs (AMD EPYC, AMD EPYC 9755, Intel Xeon 6975P-C).", "r²SCAN+rVV10 single point of a clean slab, with the search for lower states, in the DFT code (80 atoms): 380 s on 16 vCPUs (AMD EPYC).", "r²SCAN+rVV10 states of a free atom in the DFT code (1 atoms): 222 s on 8 vCPUs (AMD EPYC).", "r²SCAN+rVV10 single points for the adatom's vibrations in the DFT code, 6 runs (81 atoms): 263 to 339 s each on 16 vCPUs (AMD EPYC, Intel Xeon).", "PBEsol relaxation of a bulk metal in the DFT code (1 atoms): 7 s on 8 vCPUs (AMD EPYC).", "PBEsol relaxation of a clean slab, 2 runs (80 atoms): 28 to 211 s each on 16 vCPUs (AMD EPYC).", "PBEsol single point of a clean slab, with the search for lower states, in the DFT code (80 atoms): 246 s on 16 vCPUs (AMD EPYC).", "PBEsol states of a free atom in the DFT code (1 atoms): 65 s on 8 vCPUs (AMD EPYC).", "PBEsol points that settle a minimum, and its search for lower states, in the DFT code, 3 runs (81 atoms): 340 to 451 s each on 16 vCPUs (AMD EPYC).", "PBEsol points that settle a saddle, and its search for lower states, in the DFT code, 4 runs (81 atoms): 357 to 907 s each on 16 vCPUs (AMD EPYC, Intel Xeon).", "RPBE relaxation of a bulk metal in the DFT code (1 atoms): 6 s on 8 vCPUs (AMD EPYC).", "RPBE relaxation of a clean slab, 2 runs (80 atoms): 34 to 251 s each on 16 vCPUs (AMD EPYC).", "RPBE single point of a clean slab, with the search for lower states, in the DFT code (80 atoms): 239 s on 16 vCPUs (AMD EPYC).", "RPBE states of a free atom in the DFT code (1 atoms): 41 s on 8 vCPUs (AMD EPYC).", "RPBE points that settle a minimum, and its search for lower states, in the DFT code, 3 runs (81 atoms): 353 to 853 s each on 16 vCPUs (AMD EPYC, Intel Xeon).", "RPBE points that settle a saddle, and its search for lower states, in the DFT code, 4 runs (81 atoms): 333 to 834 s each on 16 vCPUs (AMD EPYC, Intel Xeon)."]}